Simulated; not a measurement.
{"formula": "Mn2SnV3(PO4)6", "space_group": "P1", "property": "Bader charges", "method": {"name": "r²SCAN+U (U = 1.7 eV on Mn and 1 eV on V), with Bader's analysis of the density", "program": "our DFT code", "known_error": "In our tests on over 100 crystals, our DFT code's and VASP's mean charges of an element differed by 0.01 e in the median, and by about 0.3 e at most, in perchlorates, where our DFT code's match a calculation with all the electrons."}, "notes": ["Sites are numbered by element in the order of the structure's list, and are given only where an element's atoms differ by 0.05 e or more.", "A Bader charge is not an oxidation state: in a salt it's usually smaller, and in an alloy it also counts how the atoms share the space.", "Our own script averages the atoms' charges, and gives any maximum of the density on a bond between two like atoms of a non-metal or metalloid to those atoms.", "The values leave out spin–orbit coupling.", "The remaining notes are on the crystal's structure and ground state.", "In our tests on oxides, the gap in r²SCAN with a U missed measured ones by 0.5 eV on average, and was about as often too wide as too narrow.", "r²SCAN+U can choose the wrong magnetic order, or give one to a crystal that really has none.", "With a U, an order of the d orbitals can distort a crystal far more than it really does."], "caution": "The crystal's structure or ground state is in some doubt; see the notes after the results.", "values": {"mean_charges_e": {"Mn": 1.63, "Sn": 2.75, "V": 2.17, "P": 3.91, "O": -1.5}, "charges_of_unlike_sites_e": {"V1": 2.09, "V2": 2.08, "V3": 2.32, "O1": -1.48, "O2": -1.51, "O3": -1.53, "O4": -1.51, "O5": -1.51, "O6": -1.5, "O7": -1.52, "O8": -1.51, "O9": -1.51, "O10": -1.52, "O11": -1.51, "O12": -1.43, "O13": -1.5, "O14": -1.52, "O15": -1.42, "O16": -1.51, "O17": -1.48, "O18": -1.51, "O19": -1.43, "O20": -1.47, "O21": -1.51, "O22": -1.51, "O23": -1.53, "O24": -1.52}, "mean_basin_volumes_Å3": {"Mn": 11.7, "Sn": 9.6, "V": 7.5, "P": 2.8, "O": 15.4}}, "structure": {"cell": {"a": 8.562, "b": 8.566, "c": 8.591, "alpha": 90.28, "beta": 119.69, "gamma": 119.87}, "sites": [["Mn", "1a", 0, 0, 0], ["Mn", "1a", 0.0097, 0.4952, 0.5062], ["Sn", "1a", 0.7137, 0.6439, 0.3579], ["V", "1a", 0.2825, 0.8564, 0.1426], ["V", "1a", 0.2877, 0.359, 0.6433], ["V", "1a", 0.7107, 0.1454, 0.8568], ["P", "1a", 0.1996, 0.4553, 0.245], ["P", "1a", 0.2122, 0.9616, 0.4615], ["P", "1a", 0.4999, 0.249, 0.041], ["P", "1a", 0.5008, 0.7549, 0.9567], ["P", "1a", 0.7892, 0.5408, 0.7509], ["P", "1a", 0.7915, 0.0451, 0.5464], ["O", "1a", 0.0149, 0.2598, 0.082], ["O", "1a", 0.0372, 0.7637, 0.4494], ["O", "1a", 0.1734, 0.4414, 0.4095], ["O", "1a", 0.1791, 0.9418, 0.2673], ["O", "1a", 0.1817, 0.1129, 0.4984], ["O", "1a", 0.1839, 0.6145, 0.1841], ["O", "1a", 0.324, 0.0879, 0.0596], ["O", "1a", 0.3276, 0.5887, 0.7662], ["O", "1a", 0.3802, 0.8111, 0.9968], ["O", "1a", 0.392, 0.3176, 0.8905], ["O", "1a", 0.4113, 0.4794, 0.2967], ["O", "1a", 0.4339, 0.0027, 0.6209], ["O", "1a", 0.5674, 0.4998, 0.6776], ["O", "1a", 0.5749, 0.9997, 0.3853], ["O", "1a", 0.6198, 0.1849, 0.0008], ["O", "1a", 0.6359, 0.704, 0.1169], ["O", "1a", 0.6736, 0.9178, 0.934], ["O", "1a", 0.6862, 0.4117, 0.2386], ["O", "1a", 0.8104, 0.3811, 0.8148], ["O", "1a", 0.8216, 0.0687, 0.7411], ["O", "1a", 0.8225, 0.8859, 0.5263], ["O", "1a", 0.8251, 0.5509, 0.5886], ["O", "1a", 0.9648, 0.7348, 0.9106], ["O", "1a", 0.9749, 0.2365, 0.5643]], "relaxed_in": "r²SCAN+U (U = 1.7 eV on Mn and 1 eV on V)", "starting_structure": "a calculated one from the Materials Project"}, "ground_state": {"method": "r²SCAN+U", "program": "our DFT code", "energy_above_hull_meV_per_atom": 9, "magnetic_order": "antiferromagnetic", "kind_of_order_is_decided_in_this_method": false}, "notes_on_the_results": {"notes": ["The remaining notes are on the crystal's structure and ground state.", "The crystal's structure is within 0.1 Å of space group R3.", "The crystal's relaxation began in space group R3 with 36 atoms in the primitive cell, and didn't keep that symmetry.", "The magnetic order is undecided, since the lowest states are too close to rank with confidence."]}, "run_times": {"this_property": ["Our DFT code, r²SCAN+U single point with Bader charges (72 atoms, 96 k-points, spin-polarised): 14 min on 32 vCPUs (AMD EPYC)."]}}